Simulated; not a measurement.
{"formula": "BaSr2Au6", "space_group": "P6/mmm", "property": "Bader charges", "method": {"name": "r²SCAN, with Bader's analysis of the density", "program": "our DFT code", "known_error": "In our tests on over 100 crystals, our DFT code's and VASP's mean charges of an element differed by 0.01 e in the median, and by about 0.3 e at most, in perchlorates, where our DFT code's match a calculation with all the electrons."}, "notes": ["A Bader charge is not an oxidation state: in a salt it's usually smaller, and in an alloy it also counts how the atoms share the space.", "Our own script averages the atoms' charges, and gives any maximum of the density on a bond between two like atoms of a non-metal or metalloid to those atoms.", "Electrons between the atoms, as in an electride, count as an atom's unless the density has a maximum there.", "The values leave out spin–orbit coupling."], "structure": {"cell": {"a": 8.265, "c": 4.037}, "sites": [["Ba", "1a", 0, 0, 0], ["Sr", "2c", "1/3", "2/3", 0], ["Au", "6k", 0.3353, 0, 0.5]], "relaxed_in": "r²SCAN", "starting_structure": "a calculated one from the Alexandria database"}, "values": {"mean_charges_e": {"Ba": 1.36, "Sr": 1.48, "Au": -0.72}, "mean_basin_volumes_Å3": {"Ba": 25.0, "Sr": 19.5, "Au": 29.1}}, "ground_state": {"method": "r²SCAN", "program": "our DFT code", "energy_above_hull_meV_per_atom": 10, "magnetic_order": "none"}, "run_times": {"this_property": ["Our DFT code, r²SCAN single point with Bader charges (9 atoms, 432 k-points): 23 s on 4 vCPUs (AMD EPYC)."]}}